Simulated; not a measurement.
{"material": "amorphous Sn₇₉Zn₁₄In₇ oxide", "family": "amorphous oxide semiconductors", "design": {"base": "Sn", "second": "In", "second_percent": 7, "third": "Zn", "third_percent": 14, "fourth": null, "fourth_percent": 0}, "nominal_atomic_percent": {"In": 2.48, "O": 64.6, "Sn": 27.96, "Zn": 4.96}, "method": "One cell of this glass, which learned potentials quenched from the melt and DFT then relaxed. One cell's values scatter about the glass's. Springs kept the hot anions from pairing. So fast a quench leaves more disorder than a real glass has, and the composition may really crystallise or unmix. VASP then calculated the cells in r²SCAN+rVV10 at one k-point, without spin. A cell counts as relaxed if no force is over 0.15 eV/Å. A learned potential proposes how the ions follow a strain or a field, and directions in which it slides are pinned. That can leave one cell's modulus a fifth too high. The moduli are Voigt's averages, an upper bound. Neighbours are counted within 1.32 times the cation's usual distance to its three nearest anions, and their means are over the cations. The mean bond length averages each kind of bond's median. The formation energy is from the elements' crystals and molecules, whose runs had their own cutoff and k-meshes, with no correction. The electrons' responses are plain r²SCAN's. ε∞ is from our DFT code, by perturbation theory on a 3×3×3 mesh, with the cells as VASP had relaxed them. The ions' part of κ is VASP's, with Born charges from a finite field at one k-point. The spectrum is VASP's, of independent electrons on a 3×3×3 mesh, with the empty bands raised by HSE06's shift. Tauc's line is fitted where α is 30,000 to 200,000 per cm, and no gap is given where it ends well below the cells' lowest transitions. The index is at 633 nm, from our DFT code's ε∞, with that spectrum's dispersion.", "check_against_measurements": {"summary": "Against measurements on dense films and bulk glasses of oxides and oxynitrides, this method's mean error, and its root-mean-square error in a change, were: density 1% low and 5% (45 cases); Young's modulus 18% low and 21% (29 cases); index 1% high and 3% (34 cases); dielectric constant κ 3% low and 37% (76 cases); Tauc gap 13% low and 23% (31 cases, and 1 with no value). Over amorphous materials of all sorts, they were 1% high and 2% for 50 bond lengths, and 1% high and 13% for 53 coordination numbers. No formation energy or thermal conductivity was compared. Those cases had ε∞ from VASP's finite field at one k-point, so the index and κ with our DFT code's ε∞ haven't been compared with measurements.", "properties": {"density": {"bar": "met", "least_change_taken_as_resolved": "12%"}, "Young's modulus": {"bar": "missed, with an error in a change of 21% (23% among films), against a bar of 11% and 64% for predicting no change", "least_change_taken_as_resolved": "26%"}, "refractive index": {"bar": "missed, with an error in a change of 4.1% among films, against a bar of 3.5% and 19% for predicting no change", "least_change_taken_as_resolved": "7%"}, "dielectric constant κ": {"bar": "missed, with an error in a change of 37% (45% among films), against a bar of 15% and 90% for predicting no change", "least_change_taken_as_resolved": "57%"}, "mean bond length": {"bar": "missed, with an error in a change of 2.7% among films, against a bar of 2% and 22% for predicting no change", "least_change_taken_as_resolved": "4%"}, "mean coordination number": {"bar": "missed, with an error in a change of 13% (15% among films), against a bar of 10% and 69% for predicting no change", "least_change_taken_as_resolved": "17%"}}}, "atoms_in_the_cell": {"In": 2, "O": 64, "Sn": 28, "Zn": 5}, "density_g_per_cm3": 6.598, "youngs_modulus_gpa": 106.445, "mean_coordination": 5.657, "mean_bond_length_angstrom": 2.073, "formation_energy_ev_per_atom": -1.738, "static_dielectric_constant": 16.947, "refractive_index": 2.154, "bulk_modulus_gpa": 120.202, "shear_modulus_gpa": 39.354, "electronic_dielectric_constant": 4.394, "hse06_gap_between_levels_at_gamma_ev": 2.262, "failures": [], "structure_from_the_learned_potential": {"cubic_cell_side_angstrom": 10.745, "positions_angstrom": {"In": [[5.094, 10.415, 2.894], [6.888, 5.163, 10.395]], "O": [[3.335, 4.064, 2.301], [3.923, 6.726, 3.209], [2.521, 2.266, 0.254], [0.916, 1.464, 5.799], [9.496, 2.443, 5.16], [3.513, 5.682, 5.982], [7.797, 0.684, 7.204], [9.325, 9.82, 3.128], [4.01, 3.52, 7.472], [1.508, 6.034, 0.832], [4.199, 0.961, 6.042], [7.026, 6.553, 2.787], [6.352, 4.26, 8.621], [10.226, 1.302, 0.387], [1.7, 10.516, 10.222], [2.492, 3.143, 4.691], [1.851, 8.099, 10.056], [5.372, 1.467, 8.787], [6.719, 0.095, 4.579], [7.364, 0.953, 1.521], [9.066, 5.441, 7.794], [6.986, 9.745, 9.734], [6.349, 8.916, 2.077], [2.219, 2.288, 8.442], [1.645, 6.319, 4.235], [4.638, 0.139, 0.704], [7.068, 7.204, 10.01], [5.559, 9.082, 6.812], [4.694, 6.497, 8.326], [4.371, 7.55, 10.724], [7.682, 8.285, 7.728], [9.696, 6.756, 10.394], [10.217, 8.489, 8.365], [5.405, 2.746, 0.242], [0.735, 4.479, 6.166], [0.475, 3.652, 10.214], [9.48, 10.102, 5.885], [5.236, 4.305, 4.044], [3.966, 9.337, 4.518], [9.991, 7.243, 2.792], [1.278, 9.09, 4.749], [3.29, 4.619, 10.195], [1.281, 5.858, 8.497], [6.535, 3.167, 6.219], [4.118, 9.419, 8.926], [1.216, 8.98, 1.955], [9.231, 2.835, 7.778], [7.312, 3.578, 2.502], [5.022, 1.707, 3.236], [8.742, 4.309, 0.037], [7.8, 1.914, 9.894], [9.563, 1.74, 2.726], [10.366, 7.074, 5.922], [2.216, 10.629, 7.323], [8.093, 8.181, 4.933], [9.765, 9.204, 0.484], [6.712, 5.889, 5.902], [2.349, 8.035, 7.219], [0.556, 3.94, 2.647], [10.659, 0.474, 8.468], [3.724, 8.949, 2.001], [5.488, 5.278, 1.124], [9.012, 5.084, 4.595], [1.338, 0.862, 2.833]], "Sn": [[3.353, 9.477, 0.075], [6.288, 0.732, 10.546], [2.683, 2.165, 6.492], [7.405, 9.712, 6.152], [5.272, 4.98, 6.962], [1.856, 4.057, 0.981], [10.228, 5.134, 9.384], [10.656, 10.664, 1.826], [5.259, 3.365, 2.125], [2.969, 6.463, 9.56], [3.704, 9.719, 6.47], [9.85, 1.096, 6.758], [9.554, 4.147, 6.277], [0.221, 7.573, 0.967], [0.568, 2.318, 3.934], [8.619, 2.516, 1.035], [3.257, 4.972, 4.112], [5.755, 8.266, 8.773], [8.677, 8.521, 9.609], [10.135, 8.62, 4.643], [2.553, 8.273, 3.503], [0.933, 1.621, 9.806], [1.172, 9.405, 8.468], [7.106, 5.054, 4.036], [1.47, 6.355, 6.445], [7.112, 2.417, 8.038], [3.958, 2.831, 9.476], [5.296, 7.198, 1.81]], "Zn": [[8.097, 0.705, 3.418], [10.632, 5.57, 3.519], [7.999, 8.239, 2.849], [5.667, 1.838, 5.086], [8.419, 6.896, 6.548]]}}, "structure_relaxed_by_dft": {"cubic_cell_side_angstrom": 10.727, "positions_angstrom": {"In": [[5.091, 10.399, 2.903], [6.87, 5.148, 10.389]], "O": [[3.33, 4.058, 2.291], [3.929, 6.718, 3.202], [2.537, 2.26, 0.243], [0.917, 1.433, 5.769], [9.475, 2.43, 5.16], [3.503, 5.673, 5.973], [7.789, 0.676, 7.203], [9.33, 9.81, 3.123], [4.017, 3.511, 7.436], [1.519, 6.027, 0.835], [4.175, 0.961, 6.023], [7.023, 6.544, 2.773], [6.33, 4.252, 8.609], [10.213, 1.307, 0.389], [1.682, 10.504, 10.24], [2.476, 3.146, 4.671], [1.834, 8.087, 10.05], [5.363, 1.459, 8.766], [6.701, 0.094, 4.582], [7.352, 0.95, 1.529], [9.023, 5.426, 7.78], [6.974, 9.735, 9.721], [6.344, 8.91, 2.057], [2.204, 2.306, 8.411], [1.639, 6.305, 4.22], [4.627, 0.148, 0.706], [7.052, 7.194, 10.024], [5.548, 9.079, 6.818], [4.695, 6.498, 8.302], [4.364, 7.544, 10.7], [7.664, 8.257, 7.722], [9.687, 6.745, 10.361], [10.179, 8.495, 8.334], [5.403, 2.752, 0.232], [0.727, 4.45, 6.179], [0.47, 3.642, 10.202], [9.468, 10.079, 5.877], [5.224, 4.295, 4.048], [3.965, 9.307, 4.526], [9.964, 7.226, 2.777], [1.286, 9.069, 4.759], [3.283, 4.621, 10.15], [1.261, 5.844, 8.483], [6.564, 3.169, 6.2], [4.109, 9.416, 8.923], [1.216, 8.95, 1.967], [9.236, 2.83, 7.788], [7.3, 3.574, 2.491], [5.009, 1.704, 3.237], [8.73, 4.306, 0.046], [7.794, 1.913, 9.885], [9.548, 1.748, 2.729], [10.35, 7.054, 5.916], [2.202, 10.611, 7.326], [8.073, 8.17, 4.918], [9.756, 9.19, 0.473], [6.699, 5.889, 5.877], [2.353, 8.003, 7.235], [0.557, 3.927, 2.628], [10.636, 0.475, 8.466], [3.714, 8.947, 2.005], [5.46, 5.266, 1.124], [8.997, 5.063, 4.577], [1.35, 0.861, 2.807]], "Sn": [[3.341, 9.471, 0.086], [6.278, 0.735, 10.534], [2.665, 2.173, 6.465], [7.39, 9.692, 6.149], [5.269, 4.984, 6.945], [1.861, 4.052, 0.969], [10.194, 5.108, 9.36], [10.652, 10.635, 1.801], [5.246, 3.352, 2.122], [2.963, 6.467, 9.518], [3.691, 9.705, 6.473], [9.839, 1.088, 6.751], [9.521, 4.133, 6.266], [0.22, 7.549, 0.969], [0.565, 2.306, 3.914], [8.611, 2.512, 1.039], [3.253, 4.969, 4.097], [5.746, 8.258, 8.773], [8.658, 8.501, 9.596], [10.12, 8.602, 4.638], [2.554, 8.255, 3.503], [0.937, 1.627, 9.786], [1.161, 9.386, 8.468], [7.094, 5.044, 4.016], [1.467, 6.333, 6.436], [7.108, 2.412, 8.029], [3.961, 2.837, 9.44], [5.299, 7.187, 1.797]], "Zn": [[8.082, 0.693, 3.416], [10.605, 5.551, 3.502], [7.994, 8.235, 2.824], [5.662, 1.839, 5.087], [8.395, 6.877, 6.522]]}}, "run_times": ["r²SCAN response to a field in our DFT code, 4 runs (99 to 101 atoms): 29 to 36 s each on one H100."]}